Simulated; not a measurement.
{"formula": "Zr2TiNiPd3As4", "space_group": "Pm", "property": "electric field gradients and quadrupole couplings", "method": {"name": "r²SCAN", "program": "our DFT code", "known_error": "In our tests on 74 crystals, 83 quadrupole couplings of various elements lay typically 10% from the measured ones, and within 25% four times in five, though small ones can be far off."}, "notes": ["The gradients are for atoms at rest. Vzz is the tensor's principal value of largest size. A coupling is the size of eQVzz/h, for the isotope's tabulated quadrupole moment Q (Stone, IAEA, INDC(NDS)-0833, 2021). A site's number counts its element's sites in the structure's order.", "The gradient at Ni is less sure than the known error says. In our repeats of gradients over 0.3 × 10²¹ V/m² that passed our other checks, our DFT code's and VASP's sizes differed by over a quarter at 17 of 48 sites of Ni and 12 of 44 of Ir, against 4% of all others.", "At Zr1, Zr2, Ti and Ni, a coarser mesh of k-points may change the gradient by up to a quarter, or by 0.04 × 10²¹ V/m² where it is small."], "caution": "Some of these results are doubtful; see the notes after them.", "structure": {"cell": {"a": 6.564, "b": 3.835, "c": 7.579, "beta": 92}, "sites": [["Zr", "1a", 0, 0, 0], ["Zr", "1a", 0.499, 0, 0.1336], ["Ti", "1b", 0.5683, 0.5, 0.5029], ["Ni", "1b", 0.1906, 0.5, 0.2593], ["Pd", "1a", 0.3985, 0, 0.7473], ["Pd", "1a", 0.9007, 0, 0.3844], ["Pd", "1b", 0.6732, 0.5, 0.8762], ["As", "1a", 0.2887, 0, 0.4324], ["As", "1a", 0.7982, 0, 0.6888], ["As", "1b", 0.2741, 0.5, 0.9448], ["As", "1b", 0.7952, 0.5, 0.1995]], "relaxed_in": "r²SCAN", "starting_structure": "a calculated one from the Open Quantum Materials Database"}, "values": {"sites": {"Zr1": {"Vzz_1e21_V_per_m2": -1.94, "asymmetry": 0.14, "isotope": "91Zr", "quadrupole_coupling_size_MHz": 8.25, "highest_NQR_line_MHz": 2.47}, "Zr2": {"Vzz_1e21_V_per_m2": -2.53, "asymmetry": 0.13, "isotope": "91Zr", "quadrupole_coupling_size_MHz": 10.8, "highest_NQR_line_MHz": 3.22}, "Ti": {"Vzz_1e21_V_per_m2": -3.02, "asymmetry": 0.94, "isotope": "49Ti", "quadrupole_coupling_size_MHz": 18.0, "highest_NQR_line_MHz": 3.49}, "Ni": {"Vzz_1e21_V_per_m2": 0.56, "asymmetry": 0.91, "isotope": "61Ni", "quadrupole_coupling_size_MHz": 2.2, "highest_NQR_line_MHz": 1.24}, "Pd1": {"Vzz_1e21_V_per_m2": null}, "Pd2": {"Vzz_1e21_V_per_m2": null}, "Pd3": {"Vzz_1e21_V_per_m2": null}, "As1": {"Vzz_1e21_V_per_m2": 3.72, "asymmetry": 0.9, "Vzz_axis": "towards a neighbouring Pd", "isotope": "75As", "quadrupole_coupling_size_MHz": 27.9, "highest_NQR_line_MHz": 15.8}, "As2": {"Vzz_1e21_V_per_m2": -14.6, "asymmetry": 0.62, "Vzz_axis": "towards a neighbouring Zr", "isotope": "75As", "quadrupole_coupling_size_MHz": 110, "highest_NQR_line_MHz": 58.1}, "As3": {"Vzz_1e21_V_per_m2": 12.3, "asymmetry": 0.13, "Vzz_axis": "towards a neighbouring Ni", "isotope": "75As", "quadrupole_coupling_size_MHz": 92.6, "highest_NQR_line_MHz": 46.4}, "As4": {"Vzz_1e21_V_per_m2": 6.87, "asymmetry": 0.26, "Vzz_axis": "towards a neighbouring Pd", "isotope": "75As", "quadrupole_coupling_size_MHz": 51.7, "highest_NQR_line_MHz": 26.1}}}, "ground_state": {"method": "r²SCAN", "program": "our DFT code", "energy_above_hull_meV_per_atom": 50, "magnetic_order": "none"}, "notes_on_the_results": {"notes": ["In 10²¹ V/m², Vzz comes out as −4.18 (asymmetry 0.08) at Pd1, −4.18 (asymmetry 0.44) at Pd2 and +3.48 (asymmetry 0.11) at Pd3. That isn't given as a value, since it's what is left of large parts that cancel, on which our codes have disagreed.", "By Löwdin's projections, As2's p orbital along the axis of Vzz holds 1.35 electrons, and the two across it 1.21 each on average; As3's p orbital along the axis of Vzz holds 1.22 electrons, and the two across it 1.31 each on average; As4's p orbital along the axis of Vzz holds 1.27 electrons, and the two across it 1.31 each on average. These counts move charge from anions to cations, so they compare only between sites with like neighbours, and to about 0.03 electron. In our tests an imbalance of under 0.2 electron followed the gradient poorly.", "Where the asymmetry is near 1, Vzz's sign and axis say little."]}, "run_times": {"this_property": ["Our DFT code, r²SCAN single point with electric field gradients, 2 runs (11 atoms): 26 s (480 k-points) and 70 s (924 k-points) on 16 vCPUs (Intel Xeon).", "Our DFT code, r²SCAN single point (11 atoms, 480 k-points): 22 s on 16 vCPUs (AMD EPYC).", "Together these used 31 vCPU-minutes."]}}